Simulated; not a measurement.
{"formula": "Li2MnOF3", "space_group": "P4_1", "property": "relaxed structure and formation energy", "method": {"name": "r²SCAN+U (U = 1.7 eV on Mn)", "program": "dft", "known_error": "On oxides and halides with a U in our tests, it missed measured formation enthalpies by 0.03 eV per atom and volumes by 1% on average. Its competing phases and elements may have used any of our builds. Put on one zero, their energies agreed within 0.13 meV per atom in nine of ten, but about one magnetic run in fifty ended in another state."}, "notes": ["A learned potential took the relaxation's first steps, and DFT finished it. No distortion of lower symmetry was looked for, except any that an order of spins or orbitals brings, so the crystal may be unstable against one.", "The hull is built from a list of measured and predicted phases of these elements, in the same method. Most of those were relaxed by a learned potential and then loosely by DFT, which in a few left the potential's cell as it was.", "The energies of the metals with a U, and of O₂, F₂ and Cl₂, each have a shift that is fitted to measured formation enthalpies.", "In our tests on fluorides of Cr and Co, the method favoured the metal's higher valence by about 0.2 eV per metal atom, which bears on the energy above the hull.", "A label such as Li1 counts that element's sites, in the structure's order.", "The formation energy is relative to bcc Li, Mn's fitted energy, O₂'s fitted energy and F₂'s fitted energy.", "In our tests on five chlorides and bromides, the gap in r²SCAN with a U was up to 1.5 eV too narrow. We have tested no fluoride, whose gap may be several eV too narrow.", "r²SCAN+U can choose the wrong magnetic order, or give one to a crystal that really has none."], "caution": "Some of these results are doubtful; see the notes after them.", "structure": {"cell": {"a": 5.939, "c": 8.13}, "sites": [["Li", "4a", 0.0177, 0.2305, 0], ["Li", "4a", 0.2425, 0.7348, 0.1134], ["Mn", "4a", 0.2432, 0.5027, 0.7508], ["O", "4a", 0.28, 0.4654, 0.9766], ["F", "4a", -0.0045, 0.7565, 0.7366], ["F", "4a", 0.024, 0.2598, 0.7515], ["F", "4a", 0.2192, 0.4994, 0.5087]], "relaxed_in": "r²SCAN+U (U = 1.7 eV on Mn)", "before_relaxation": {"source": "a calculated one from the Materials Project", "space_group": "P4_1", "cell": {"a": 6.076, "c": 8.266}, "sites": [["Li", "4a", 0.0162, 0.2328, 0], ["Li", "4a", 0.2429, 0.7359, 0.1143], ["Mn", "4a", 0.245, 0.5042, 0.7516], ["O", "4a", 0.2793, 0.467, 0.9778], ["F", "4a", 0.0001, 0.7551, 0.7391], ["F", "4a", 0.0269, 0.2622, 0.7506], ["F", "4a", 0.2235, 0.5027, 0.5094]]}}, "values": {"formation_energy_eV_per_atom": -2.795, "energy_above_hull_meV_per_atom": 49, "band_gap_eV": 2.09, "gap_is_direct": false, "least_direct_gap_eV": 2.11, "density_g_per_cm3": 3.28, "volume_Å3_per_atom": 10.24, "magnetic_order": "ferromagnetic", "kind_of_order_is_decided_in_this_method": false, "net_moment_μB_per_formula_unit": 4.0, "dimensions_of_bonding": 3, "is_polar": true, "nearest_neighbours_Å": {"Li–F": 1.86, "Mn–O": 1.86}, "neighbours": {"Li1": "5 F at 1.93 to 2.13 Å and 1 O at 2.10 Å [LiF₅O octahedron, uneven bonds, angles 81 to 97°]", "Li2": "3 F (1 at 1.86, 1 at 1.94 and 1 at 1.95 Å) and 1 O at 1.96 Å [LiF₃O tetrahedron, angles 103 to 116°]", "Mn": "2 O at 1.86 Å and 4 F at 1.94 to 2.28 Å [MnO₂F₄ octahedron, uneven bonds, angles 79 to 103°]", "O": "2 Mn at 1.86 Å and 2 Li at 1.96 and 2.10 Å", "F1": "3 Li (1 at 1.86, 1 at 1.93 and 1 at 1.94 Å) and 1 Mn at 2.11 Å", "F2": "3 Li (1 at 1.94, 1 at 2.03 and 1 at 2.05 Å) and 1 Mn at 1.94 Å", "F3": "2 Li at 1.95 and 2.13 Å and 2 Mn at 1.97 and 2.28 Å"}, "shortest_distances_of_other_pairs_Å": {"Li–Li": 2.81, "Li–Mn": 2.85, "Mn–Mn": 2.96}, "lowest_mixture_of_other_formulas": [{"formula": "LiF", "space_group": "Fm-3m", "share_of_atoms": 0.571, "formation_energy_eV_per_atom": -3.182, "structure_is_from": "the Materials Project"}, {"formula": "MnF2", "space_group": "P4_2/mnm", "share_of_atoms": 0.214, "formation_energy_eV_per_atom": -2.953, "structure_is_from": "the Materials Project"}, {"formula": "MnO2", "space_group": "P4_2/mnm", "share_of_atoms": 0.214, "formation_energy_eV_per_atom": -1.836, "structure_is_from": "the Materials Project"}], "energy_above_that_mixture_meV_per_atom": 49}, "notes_on_the_results": {"notes": ["Through its 1 O and 5 F, Li1 shares edges with 2 Li and 4 Mn, and corners with 6 Li (Li–F/O–Li 114 to 131°). Through its 1 O and 3 F, Li2 shares corners with 6 Li (Li–F/O–Li 114 to 131°) and 6 Mn. Through its 2 O and 4 F, Mn shares edges with 4 Li and 2 Mn, and corners with 6 Li.", "Another structure of this formula, one from the Materials Project in space group C2/m, lies 3 meV per atom below the crystal, which counts as a tie, and has nearly the same volume.", "The magnetic order is undecided, since the lowest states are too close to rank with confidence.", "The gap depends on the order: in r²SCAN+U and on the same k-points, another state, with opposed spins and no net moment, has a gap that is 0.07 eV wider.", "Occupations of the d shells' natural orbitals, out of 1 for each spin, with U = 1.7 eV on Mn: Mn, majority 1.00, 0.99 × 2, 0.98, 0.46 and minority 0.23, 0.12, 0.09, 0.07, 0.06.", "The electrons with a U may settle in several states, and this is the lowest that a search found in this cell.", "The band gap is indirect, from Γ to M. Both edges of the gap belong to the majority spin. The least direct gap within one spin lies at Γ."]}, "run_times": {"relaxation_and_ground_state": ["The learned potential PET-OMat, first guess at the structure, which DFT may not use (28 atoms): 11 s on 4 vCPUs (AMD EPYC).", "r²SCAN+U single point, 5 runs (28 atoms, spin-polarised): from 34 s (36 k-points) to 37 s (36 k-points, light settings) on 4 vCPUs (Intel Xeon), summing to 3.0 min.", "r²SCAN+U single point, 11 runs (spin-polarised): from 6 s (28 atoms, 36 k-points, light settings) to 39 s (56 atoms, 96 k-points) on 16 vCPUs, summing to 3.0 min.", "r²SCAN+U search for the lowest filling of the orbitals, 2 runs (28 atoms, 8 k-points, spin-polarised, light settings): 25 to 28 s each on 4 vCPUs (Intel Xeon).", "r²SCAN+U relaxation (28 atoms, 36 k-points, spin-polarised, 7 steps): 37 s on 16 vCPUs (Intel Xeon).", "r²SCAN+U single point with band energies, 2 runs (28 atoms, 192 k-points, spin-polarised): 13 s (bands at 16 k-points) and 22 s (bands at 54 k-points) on 16 vCPUs (AMD EPYC).", "Together these used 83 vCPU-minutes."]}}